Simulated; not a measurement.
{"formula": "Tl2TcBr2Cl4", "space_group": "I4/mmm", "property": "altermagnetism and spin splitting", "method": {"name": "r²SCAN+rVV10", "program": "dft", "known_error": "Its classing of a given order agreed with a second analysis for all 137 antiferromagnets in our tests, so it is as sure as the calculated order and structure."}, "notes": ["The values leave out spin–orbit coupling.", "The remaining notes are on the crystal's structure and ground state.", "Without a U, the gap in r²SCAN+rVV10 of a compound with moments on an open d shell can be several times too narrow.", "With spin–orbit coupling a gap in r²SCAN+rVV10 is usually too narrow, so it needn't be nearer the real one than the gap without.", "r²SCAN+rVV10 can choose the wrong magnetic order, or give one to a crystal that really has none."], "values": {"is_altermagnet": false, "largest_spin_moment_within_a_sphere_μB": 2.03}, "structure": {"cell": {"a": 6.954, "c": 10.037}, "sites": [["Tl", "4d", 0, 0.5, 0.25], ["Tc", "2a", 0, 0, 0], ["Br", "4e", 0, 0, 0.2502], ["Cl", "8h", 0.2392, 0.2392, 0]], "relaxed_in": "r²SCAN+rVV10", "starting_structure": "a calculated one from the Alexandria database"}, "ground_state": {"method": "r²SCAN+rVV10", "program": "dft", "energy_above_hull_meV_per_atom": 2, "magnetic_order": "antiferromagnetic"}, "notes_on_the_results": {"notes": ["In the calculated order, spins are parallel out to 6.95 Å, and opposed in all of the Tc–Tc pairs at 7.03 Å and in none at 9.83 Å. The real crystal's pattern can be another.", "It isn't an altermagnet, since a translation takes one spin's atoms to the other's, which makes the two spins' bands the same at every k-point. None of the orders that were searched is one.", "The remaining notes are on the crystal's structure and ground state.", "The crystal's relaxation began in space group C2/m with 9 atoms in the primitive cell, and ended within 0.03 Å of the higher symmetry of space group I4/mmm."]}}